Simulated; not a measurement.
{"formula": "Li4PtSiO6", "space_group": "C2", "property": "band gap", "method": {"name": "HSE06, without phonons or spin–orbit coupling, but for the values that name the coupling", "program": "dft", "known_error": "We have no test on such crystals, and in our tests on nine compounds of Pd, Pt or Ir without moments, none an oxide, fluoride or chloride, HSE06 missed the measured gap by 0.3 eV on average, either way."}, "notes": ["If this gap lies between the filled and the empty d levels of Pt, excitations within that shell can absorb light far below it.", "HSE06's band edges were sought on its k-mesh, at points where the ground state's bands lie at or near their edges, and where its own levels pointed to a narrower gap. So a place that symmetry doesn't fix is usually taken from those bands, and is only rough.", "The change that spin–orbit coupling makes to the gap is from HSE06 made self-consistent with it.", "Coordinates of k are in the reciprocal axes of the conventional cell."], "structure": {"cell": {"a": 4.978, "b": 8.637, "c": 4.99, "beta": 109.63}, "sites": [["Li", "2a", 0, 0, 0], ["Li", "2a", 0, 0.3257, 0], ["Li", "2a", 0, 0.6707, 0], ["Li", "2b", 0, 0.1642, 0.5], ["Pt", "2b", 0, 0.4979, 0.5], ["Si", "2b", 0, 0.8316, 0.5], ["O", "4c", 0.2173, 0.6808, 0.7226], ["O", "4c", 0.224, 0.8344, 0.2831], ["O", "4c", 0.2283, 0.9778, 0.7221]], "relaxed_in": "r²SCAN", "starting_structure": "a calculated one from the Open Quantum Materials Database"}, "values": {"band_gap_eV": 4.35, "gap_type": "indirect", "valence_top_at": "zone-boundary point k = (0, 1, 0)", "conduction_bottom_at": "zone-boundary point k = (0, 1, 0.5)", "least_direct_gap_eV": 4.57, "least_direct_gap_at": "near k = (0.42, 0, −0.26)", "band_gap_with_spin_orbit_eV": 4.33, "least_direct_gap_with_spin_orbit_eV": 4.44}, "ground_state": {"method": "r²SCAN", "program": "dft", "energy_above_hull_meV_per_atom": 38, "band_gap_eV": 2.99, "band_gap_with_spin_orbit_eV": 2.96, "magnetic_order": "none"}, "run_times": {"this_property": ["HSE06 single point with band energies, 2 runs (12 atoms): 10 s (36 k-points, bands at 4 k-points) and 18 s (100 k-points, bands at 7 k-points) on 16 vCPUs (Intel Xeon).", "HSE06+SOC single point with band energies (12 atoms, 36 k-points, bands at 4 k-points): 51 s on 16 vCPUs (AMD EPYC).", "Together these used 21 vCPU-minutes."]}}